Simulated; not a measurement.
{"formula": "KFeSe2", "space_group": "C2/c", "property": "magnetocrystalline anisotropy and orbital moments", "method": {"name": "r²SCAN with spin–orbit coupling, in the projected form, by second variation", "program": "dft", "known_error": "On insulators with first-row d³ or high-spin d⁵ ions in our tests, it missed the measured anisotropy by up to 0.35 meV per magnetic atom. On eight of those in the DFT code, second variation missed by up to 0.13 meV, which was half of that crystal's measured value, and gave the wrong sign for one with a tiny anisotropy. r²SCAN has no unique form for spins that can tilt. On 60 random magnets with small cells, in the DFT code but with older PAW data and coarser k-meshes, the spin–orbit part in its multicollinear form, which we trust less, differed from the projected form's by a median of 21%, and had the other sign for 6. In the projected form, second variation came within 10% of self-consistent runs for 56 of the 58 of those that had both."}, "notes": ["The anisotropy is for 0 K, and includes the dipolar energy. We haven't tested the orbital moments against measurements.", "The remaining notes are on the crystal's structure and ground state.", "Without a U, the gap in r²SCAN+rVV10 of a compound with moments on an open d shell can be several times too narrow.", "r²SCAN+rVV10 can choose the wrong magnetic order, or give one to a crystal that really has none."], "caution": "Some of these results are doubtful; see the notes after them.", "structure": {"cell": {"a": 7.244, "b": 11.594, "c": 5.636, "beta": 113.94}, "sites": [["K", "4e", 0, 0.1382, 0.25], ["Fe", "4e", 0, 0.5037, 0.25], ["Se", "8f", 0.2027, 0.3855, 0.1116]], "relaxed_in": "r²SCAN+rVV10", "starting_structure": "a calculated one from the Materials Project"}, "values": {"anisotropy_constant_MJ_per_m3": 0.099, "anisotropy_energy_meV_per_magnetic_atom": 0.067, "easy_axis": "b", "hard_axis": "[0.07 0 1]", "direction_is_clear_of_the_known_error": false, "orbital_moments_μB": {"spins along b": {"Fe": 0.068}, "spins along [1 0 0.42]": {"Fe": 0.067}}}, "ground_state": {"method": "r²SCAN+rVV10", "program": "dft", "energy_above_hull_meV_per_atom": 0, "magnetic_order": "antiferromagnetic"}, "notes_on_the_results": {"notes": ["In the calculated order, spins are opposed in all of the Fe–Fe pairs at 2.82 Å. The real crystal's pattern can be another.", "Spin–orbit coupling is added to the collinear state by second variation. In r²SCAN the spin moments within atomic spheres are Fe ±3.31 μB. Without spin–orbit coupling, and on a rough k-mesh, the gap is about 1.1 eV.", "The easiest direction comes out as b. Spins along [1 0 0.42] cost 0.067 meV per magnetic atom more, and along [0.07 0 1], the hardest, 0.283. The barrier between the first two is K = 0.099 MJ/m³. In our tests on insulators semilocal functionals have missed by as much as this K, so which direction is easiest is in some doubt.", "In meV per magnetic atom, the energy along [1 0 0.42] less that along b is made of +0.066 from spin–orbit coupling in second variation and +0.001 from the dipolar fields between the atoms (without a sample's shape). Half the change in each element's spin–orbit energy is K +0.000, Fe +0.043, Se +0.023. That splits what two elements cause together equally between them, and would add up to the first part if second order were exact.", "Orbital moments are means over a site's atoms, projected on orthogonalised (Löwdin) atomic orbitals, in second variation, and positive where parallel to the atom's spin.", "The dipolar part is summed over the spin density of the run without spin–orbit coupling. It leaves out each atom's field on itself, taking an atom to be all the points that lie nearest to it.", "In its projected form, r²SCAN sees the spin density only along the direction that is being tested, so a tilt of the spins away from that direction has no exchange field.", "The finest k-mesh has 384 points, with a smearing of 0.05 eV. The directions are compared by their free energies at that smearing. The PAW data and the cutoff, of 561 eV, are the defaults of the DFT code."]}, "run_times": {"this_property": ["r²SCAN single point (8 atoms, 48 k-points, spin-polarised): 46 s on 4 vCPUs (Intel Xeon).", "NumPy and SciPy, dipolar sum over the spin density: 10 s on 4 vCPUs (Intel Xeon).", "r²SCAN single point with force-theorem magnetic anisotropy, continued from the converged state, 2 runs (8 atoms, 48 k-points, spin-polarised): 2.1 min and 6.4 min (384-point k-mesh for the non-self-consistent bands) on 4 vCPUs (Intel Xeon).", "Together these used 38 vCPU-minutes."]}}